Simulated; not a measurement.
{"material": "Al0.67Sc0.33N with Ga on 8.33% of the cation sites, as a (0001) film at +1% biaxial strain", "series": ["Al0.67Sc0.33N with 4 X on cation sites, in a cell of 48 formula units, as a film at +1% strain: the element X changes", "Al0.67Sc0.33N with 4 Ga on cation sites, in a cell of 48 formula units, as a film: the strain changes", "Al0.67Sc0.33N with n Ga on cation sites, in a cell of 48 formula units, as a film at +1% strain: the number n changes"], "method": "Plane-wave PAW DFT in our DFT code, with static nuclei, in a neutral periodic cell of 48 formula units, Al28Sc16Ga4N48. Structures were searched with the learned potential PET-MAD, which also proposed the steps, and relaxed on r²SCAN+rVV10's forces at the k-point (¼, ¼, ¼). Values in r²SCAN, PBEsol and LDA are each relaxed again in that functional, on its own lattice, and HSE06's are single points on the r²SCAN+rVV10 structures. Energies, gaps and charges are taken on four k-points that include Γ, after a search for lower electronic states, which also tries spin in the main method, and in the others if the gap is narrow. A gap is between the last filled and the first empty level there, a defect's included. The smooth cutoff is centred at 570 eV, or 510 eV in HSE06. The film is a bulk cell with no surfaces, whose plane is held at this strain from the same composition's stress-free wurtzite phase (positive is tensile). Its height is free. The cations are in one fixed quasi-random arrangement. Coordinations are Hoppe's effective ones, with their weighted bond lengths. The layered structure is the wurtzite's own cell, relaxed with each column's mean buckling held at zero, so it needn't be a minimum. Two cells' levels are lined up by the mean electrostatic potential at their N atoms. There is no vibrational, surface or interface energy.", "known_errors": ["The checks against measurements give mean differences, for r²SCAN+rVV10 unless another method is named. Our marks were set beforehand. A value's is in brackets, and changes between compositions or stresses have to be within 50% of their size, with 80% going the right way.", "The lattice constant a, against AlScN and GaScN films: 0.8% off on 13 values (mark 1%); the changes are 31% off; 9 of 9 go the right way. This met our marks.", "The ratio c/a, against AlScN, AlBN, GaScN and ZnMgO films: 0.9% off on 20 values (mark 1.5%); the changes are 33% off; 12 of 12 go the right way. This met our marks.", "The HSE06 gap, against AlScN, AlBN, AlYN and ZnMgO films: 12% off on 13 values (mark 10%); the changes are 39% off; 7 of 8 go the right way. This missed our marks.", "The dopant's share past which rock salt is lower than wurtzite, against where it first appears in films: 33% off on 4 values (mark 25%). This missed our marks. It's 49% against 35 to 40% in AlScN, 37% against 58% in ZnMgO, and 19% against 30% in AlCrN.", "Other dopants weren't checked, nor the effects of vacancies or strain.", "VASP's r²SCAN+rVV10 differs by 1% on 7 energies (of 339 meV per formula unit on average).", "In undoped crystals, on 33 energies (of 350 meV per formula unit on average), the differences from the RPA are 3% for r²SCAN+rVV10, 5% for r²SCAN, 9% for PBEsol, 6% for LDA and 4% for HSE06.", "A doped cell's stress-free phases are searched twice, the second time harder. So a lower form may remain.", "Another quasi-random arrangement of the dopants changed 36 energies between phases by 5% on average, and 27 meV per formula unit at most."], "energy_over_the_wurtzite_phase_meV_per_formula_unit": {"layered hexagonal (held flat)": {"r²SCAN+rVV10": 183.5, "r²SCAN": 195.0, "PBEsol": 147.1, "LDA": 138.9, "HSE06": 184.5, "methods_agree_on_the_sign": "yes"}}, "lowest_of_these": {"r²SCAN+rVV10": "wurtzite", "r²SCAN": "wurtzite", "PBEsol": "wurtzite", "LDA": "wurtzite", "HSE06": "wurtzite"}, "changes": {"from": "Al0.67Sc0.33N with Ga on 8.33% of the cation sites, as a (0001) film at 0% biaxial strain", "the layered hexagonal (held flat) phase's energy over the wurtzite phase's, in meV per formula unit": {"r²SCAN+rVV10": -61.3, "r²SCAN": -61.0, "PBEsol": -58.6, "LDA": -59.9, "HSE06": -60.7, "methods_agree_on_the_sign": "yes"}, "the wurtzite phase's gap, in eV": {"r²SCAN+rVV10": -0.25, "r²SCAN": -0.24, "PBEsol": -0.27, "LDA": -0.29, "HSE06": -0.26, "methods_agree_on_the_sign": "yes"}, "the wurtzite phase's last filled and first empty levels, in eV": {"HSE06": [0.17, -0.09]}}, "phases": {"wurtzite": {"search": "PET-MAD relaxed 17 starts, of which 17 kept this phase, and r²SCAN+rVV10 refined 1.", "r²SCAN+rVV10": {"a_A": 3.299, "c_A": 4.955, "c_over_a": 1.502, "mean_u": 0.3999, "least_and_most_buckling_of_a_column_A": [0.31, 0.6], "volume_per_cation_site_A3": 23.35, "by_element": {"Al": {"coordination": 4.0, "bond_A": 1.913, "bader_charge_e": 2.49}, "Sc": {"coordination": 4.0, "bond_A": 2.084, "bader_charge_e": 1.89}, "Ga": {"coordination": 4.0, "bond_A": 1.966, "bader_charge_e": 1.63}, "N": {"coordination": 3.8, "bond_A": 1.958, "bader_charge_e": -2.22}}, "mean_stress_in_the_plane_GPa": 2.8}, "r²SCAN": {"a_A": 3.301, "c_A": 4.975}, "PBEsol": {"a_A": 3.304, "c_A": 4.933}, "LDA": {"a_A": 3.28, "c_A": 4.873}, "gap_eV": {"r²SCAN+rVV10": 3.46, "r²SCAN": 3.52, "PBEsol": 2.95, "LDA": 2.88, "HSE06": 4.32}}, "layered hexagonal (held flat)": {"r²SCAN+rVV10": {"a_A": 3.299, "c_A": 4.476, "c_over_a": 1.357, "mean_u": 0.5, "least_and_most_buckling_of_a_column_A": [0.0, 0.0], "volume_per_cation_site_A3": 21.09, "by_element": {"Al": {"coordination": 3.7, "bond_A": 1.886, "bader_charge_e": 2.52}, "Sc": {"coordination": 4.5, "bond_A": 2.061, "bader_charge_e": 1.86}, "Ga": {"coordination": 3.5, "bond_A": 1.905, "bader_charge_e": 1.68}, "N": {"coordination": 3.8, "bond_A": 1.936, "bader_charge_e": -2.23}}, "mean_stress_in_the_plane_GPa": -19.0}, "r²SCAN": {"a_A": 3.301, "c_A": 4.494}, "PBEsol": {"a_A": 3.304, "c_A": 4.457}, "LDA": {"a_A": 3.28, "c_A": 4.406}, "gap_eV": {"r²SCAN+rVV10": 1.86, "r²SCAN": 1.89, "PBEsol": 1.45, "LDA": 1.39, "HSE06": 2.65}, "last_filled_and_first_empty_levels'_shifts_from_the_wurtzite_phase_eV": {"HSE06": [1.23, -0.45]}}}, "r²SCAN+rVV10_structure_of_the_wurtzite_phase": {"cell_A": [[9.896, 0.0, 0.0], [0.0, 11.427, 0.0], [0.0, 0.0, 9.91]], "fractional_positions": {"Al": "0.9989 0.0098 0.0022; 0.1659 0.2424 0.0036; 0.9974 0.1598 0.2533; 0.9934 0.0070 0.5048; 0.1526 0.2532 0.5012; 0.9945 0.1684 0.7535; 0.1573 0.9259 0.2568; 0.9907 0.4947 0.5096; 0.9953 0.6707 0.7449; 0.1594 0.9215 0.7509; 0.3328 0.1682 0.2628; 0.5060 0.4068 0.2627; 0.5107 0.2472 0.5015; 0.3401 0.4959 0.0110; 0.5018 0.7480 0.9995; 0.5101 0.9198 0.2589; 0.5135 0.7510 0.5058; 0.5051 0.9122 0.7468; 0.8333 0.2434 0.0027; 0.6695 0.1605 0.2586; 0.6737 0.9983 0.5056; 0.8326 0.2481 0.5034; 0.6740 0.1634 0.7486; 0.8365 0.9223 0.2586; 0.6770 0.5017 0.5040; 0.8289 0.7519 0.5083; 0.6724 0.6693 0.7523; 0.8391 0.9225 0.7476", "Sc": "0.1600 0.4104 0.2365; 0.9976 0.4978 0.9811; 0.1611 0.7557 0.9987; 0.1582 0.7546 0.4913; 0.3333 0.9986 0.0023; 0.5011 0.2520 0.9993; 0.3363 0.9978 0.4853; 0.3293 0.1646 0.7334; 0.5058 0.4176 0.7368; 0.3393 0.6725 0.2415; 0.3305 0.4948 0.4846; 0.3342 0.6689 0.7456; 0.6697 0.9994 0.9938; 0.8311 0.4110 0.2445; 0.8340 0.7574 0.9901; 0.6698 0.6691 0.2460", "Ga": "0.1640 0.4122 0.7562; 0.9928 0.6721 0.2588; 0.8299 0.4115 0.7529; 0.6597 0.4981 0.0019", "N": "0.9969 0.0021 0.1956; 0.1649 0.2294 0.1962; 0.9937 0.1670 0.4452; 0.1438 0.4119 0.4461; 0.9993 0.0070 0.6951; 0.1463 0.2525 0.6920; 0.9994 0.1718 0.9460; 0.1818 0.4067 0.9632; 0.9943 0.5140 0.1891; 0.1576 0.7630 0.2159; 0.9809 0.6572 0.4587; 0.1478 0.9299 0.4450; 0.9977 0.5021 0.7073; 0.1534 0.7589 0.7058; 0.9986 0.6685 0.9327; 0.1535 0.9296 0.9430; 0.3368 0.0010 0.2256; 0.5021 0.2434 0.2144; 0.3308 0.1840 0.4591; 0.5197 0.4101 0.4574; 0.3337 0.9833 0.6994; 0.5160 0.2402 0.6934; 0.3247 0.1694 0.9437; 0.4949 0.4245 0.9456; 0.3471 0.4887 0.2110; 0.5056 0.7680 0.1891; 0.3478 0.6767 0.4566; 0.5215 0.9102 0.4492; 0.3213 0.4948 0.6928; 0.5173 0.7524 0.6958; 0.3403 0.6592 0.9679; 0.5002 0.9029 0.9368; 0.6702 0.0007 0.2068; 0.8331 0.2324 0.1944; 0.6714 0.1617 0.4507; 0.8323 0.4119 0.4567; 0.6705 0.9991 0.7002; 0.8334 0.2452 0.6947; 0.6768 0.1708 0.9384; 0.8193 0.4041 0.9534; 0.6531 0.4920 0.1990; 0.8407 0.7656 0.2001; 0.6713 0.6659 0.4555; 0.8361 0.9174 0.4532; 0.6816 0.5115 0.6942; 0.8330 0.7563 0.7032; 0.6578 0.6628 0.9466; 0.8487 0.9299 0.9363"}}, "run_times": ["one phase's search with PET-MAD, and its r²SCAN+rVV10 relaxations in our DFT code, 2 runs (96 atoms): 180 to 212 s each on 8 vCPUs (AMD EPYC).", "one phase's r²SCAN+rVV10 relaxations in our DFT code as a clamped film, with starts and steps from PET-MAD (96 atoms): 155 s on 8 vCPUs (AMD EPYC).", "one route's r²SCAN+rVV10 relaxations and elastic bands in our DFT code, with starts and steps from PET-MAD (96 atoms): 448 s on 8 vCPUs (AMD EPYC).", "r²SCAN+rVV10 single points in our DFT code, with a search for lower electronic states and Bader charges (96 atoms): 1,602 s on 8 vCPUs (Intel Xeon).", "the phases, bands and saddle relaxed again in r²SCAN, in our DFT code, with steps from PET-MAD (96 atoms): 816 s on 8 vCPUs (Intel Xeon).", "r²SCAN single points in our DFT code, with a search for lower electronic states (96 atoms): 196 s on 8 vCPUs (AMD EPYC).", "the phases, bands and saddle relaxed again in PBEsol, in our DFT code, with steps from PET-MAD (96 atoms): 611 s on 8 vCPUs (Intel Xeon).", "PBEsol single points in our DFT code, with a search for lower electronic states (96 atoms): 136 s on 8 vCPUs (Intel Xeon).", "the phases, bands and saddle relaxed again in LDA, in our DFT code, with steps from PET-MAD (96 atoms): 841 s on 8 vCPUs (Intel Xeon).", "LDA single points in our DFT code, with a search for lower electronic states (96 atoms): 131 s on 8 vCPUs (Intel Xeon).", "HSE06 single points in our DFT code, with a search for lower electronic states (96 atoms): 926 s on 16 vCPUs (Intel Xeon)."]}